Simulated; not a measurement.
{"formula": "KC2O2N7", "space_group": "P2_1/c", "property": "electric field gradients and quadrupole couplings", "method": {"name": "r²SCAN", "program": "dft", "known_error": "In our tests on 74 crystals, 83 quadrupole couplings of various elements lay typically 10% from the measured ones, and within 25% four times in five, though small ones can be far off."}, "notes": ["The gradients are for atoms at rest. Vzz is the tensor's principal value of largest size. A coupling is the size of eQVzz/h, for the isotope's tabulated quadrupole moment Q (Stone, IAEA, INDC(NDS)-0833, 2021). A site's number counts its element's sites in the structure's order.", "The remaining notes are on the crystal's structure and ground state.", "The gap in r²SCAN is typically 20 to 30% too narrow, by our tests."], "caution": "Some of these results are doubtful; see the notes after them.", "structure": {"cell": {"a": 4.483, "b": 11.649, "c": 13.092, "beta": 98.64}, "sites": [["K", "4e", 0.0964, 0.097, 0.1375], ["C", "4e", 0.1628, 0.2151, 0.8993], ["C", "4e", 0.4313, 0.1641, 0.7952], ["O", "4e", 0.2267, 0.5813, 0.7948], ["O", "4e", 0.4141, 0.7475, 0.8453], ["N", "4e", 0.025, 0.7291, 0.0414], ["N", "4e", 0.1206, 0.6333, 0.0703], ["N", "4e", 0.227, 0.5464, 0.0875], ["N", "4e", 0.2552, 0.1079, 0.9281], ["N", "4e", 0.2654, 0.2449, 0.3157], ["N", "4e", 0.3937, 0.6634, 0.7867], ["N", "4e", 0.4324, 0.075, 0.8592]], "relaxed_in": "r²SCAN", "starting_structure": "a calculated one from the Materials Cloud three-dimensional crystals database, as copied in the data set Massive Atomic Diversity"}, "values": {"sites": {"K": {"Vzz_1e21_V_per_m2": -1.06, "asymmetry": 0.36, "isotope": "39K", "quadrupole_coupling_size_MHz": 1.54, "highest_NQR_line_MHz": 0.789}, "C1": {"Vzz_1e21_V_per_m2": -1.16, "asymmetry": 0.44}, "C2": {"Vzz_1e21_V_per_m2": 1.7, "asymmetry": 0.14}, "O1": {"Vzz_1e21_V_per_m2": -21.7, "asymmetry": 0.76, "isotope": "17O", "quadrupole_coupling_size_MHz": 13.4, "highest_NQR_line_MHz": 3.7}, "O2": {"Vzz_1e21_V_per_m2": -21.6, "asymmetry": 0.82, "isotope": "17O", "quadrupole_coupling_size_MHz": 13.4, "highest_NQR_line_MHz": 3.64}, "N1": {"Vzz_1e21_V_per_m2": 10.6, "asymmetry": 0.22, "Vzz_axis": "at 16° to its shortest bond (to N)", "isotope": "14N", "quadrupole_coupling_size_MHz": 5.22, "highest_NQR_line_MHz": 4.19}, "N2": {"Vzz_1e21_V_per_m2": 1.61, "asymmetry": 0.29, "Vzz_axis": "at 55° to its shortest bond (to N)", "isotope": "14N", "quadrupole_coupling_size_MHz": 0.798, "highest_NQR_line_MHz": 0.657}, "N3": {"Vzz_1e21_V_per_m2": 4.98, "asymmetry": 0.04, "Vzz_axis": "at 87° to its shortest bond (to N)", "isotope": "14N", "quadrupole_coupling_size_MHz": 2.46, "highest_NQR_line_MHz": 1.87}, "N4": {"Vzz_1e21_V_per_m2": -8.11, "asymmetry": 0.63, "Vzz_axis": "at 64° to its shortest bond (to N)", "isotope": "14N", "quadrupole_coupling_size_MHz": 4.01, "highest_NQR_line_MHz": 3.64}, "N5": {"Vzz_1e21_V_per_m2": -6.65, "asymmetry": 0.44, "Vzz_axis": "at 49° to its shortest bond (to C)", "isotope": "14N", "quadrupole_coupling_size_MHz": 3.29, "highest_NQR_line_MHz": 2.83}, "N6": {"Vzz_1e21_V_per_m2": -1.98, "asymmetry": 0.53, "Vzz_axis": "at 60° to its shortest bond (to O)", "isotope": "14N", "quadrupole_coupling_size_MHz": 0.981, "highest_NQR_line_MHz": 0.867}, "N7": {"Vzz_1e21_V_per_m2": -8.82, "asymmetry": 0.36, "Vzz_axis": "at 41° to its shortest bond (to C)", "isotope": "14N", "quadrupole_coupling_size_MHz": 4.36, "highest_NQR_line_MHz": 3.66}}}, "ground_state": {"method": "r²SCAN", "program": "dft", "energy_above_hull_meV_per_atom": 602, "magnetic_order": "none"}, "notes_on_the_results": {"notes": ["By Löwdin's projections, N1's p orbital along the axis of Vzz holds 0.99 electrons, and the two across it 1.44 each on average; N4's p orbital along the axis of Vzz holds 1.54 electrons, and the two across it 1.13 each on average; N7's p orbital along the axis of Vzz holds 1.55 electrons, and the two across it 1.11 each on average. These counts move charge from anions to cations, so they compare only between sites with like neighbours, and to about 0.03 electron. In our tests such counts followed large changes of a gradient, but not always those of about 10%.", "Where the asymmetry is near 1, Vzz's sign and axis say little."]}, "run_times": {"this_property": ["r²SCAN single point with electric field gradients (48 atoms, 56 k-points): 22 s on 16 vCPUs (Intel Xeon).", "r²SCAN single point (48 atoms, 56 k-points): 27 s on 16 vCPUs (Intel Xeon).", "Together these used 13 vCPU-minutes."]}}